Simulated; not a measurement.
{"formula": "In2Ti3Se6", "space_group": "P-1", "property": "relaxed structure and formation energy", "method": {"name": "r²SCAN", "program": "dft", "known_error": "On compounds other than oxides and halides in our tests, it missed measured formation enthalpies by 0.06 eV per atom and volumes by 1.6% on average. Its competing phases and elements may have used any of our builds. Put on one zero, their energies agreed within 0.13 meV per atom in nine of ten, but about one magnetic run in fifty ended in another state."}, "notes": ["A learned potential took the relaxation's first steps, and DFT finished it. No distortion of lower symmetry was looked for, except any that an order of spins or orbitals brings, so the crystal may be unstable against one.", "The hull is built from a list of measured and predicted phases of these elements, in the same method. Most of those were relaxed by a learned potential and then loosely by DFT, which in a few left the potential's cell as it was.", "In our tests the cohesive energies of 22 transition metals missed by 0.4 eV per atom on average, and a compound carries its elements' errors in proportion.", "The states at the Fermi level are averaged over about 0.1 eV.", "A label such as Ti1 counts that element's sites, in the structure's order.", "Our list of phases has no other structure of this formula, so none was compared.", "Without a U, r²SCAN can turn an insulating sulfide or selenide with moments into a metal, as r²SCAN did GaV₄S₈ in our tests, though most such metals had no gap in HSE06 either.", "r²SCAN can give a metal moments that are too large, or that the real one lacks, and can choose the wrong order."], "caution": "Some of these results are doubtful; see the notes after them.", "structure": {"cell": {"a": 6.36, "b": 6.362, "c": 7.927, "alpha": 73.87, "beta": 82.18, "gamma": 60.26}, "sites": [["In", "2i", 0.3184, 0.834, 0.4914], ["Ti", "1a", 0, 0, 0], ["Ti", "2i", 0.3621, 0.3017, 0.9999], ["Se", "2i", 0.0019, 0.2694, 0.1881], ["Se", "2i", 0.3252, 0.0787, 0.7909], ["Se", "2i", 0.3356, 0.5933, 0.1962]], "relaxed_in": "r²SCAN", "before_relaxation": {"source": "a calculated one from the Alexandria database", "space_group": "C2/m", "cell": {"a": 6.269, "b": 10.868, "c": 8.107, "beta": 105.08}, "sites": [["In", "4g", 0, 0.1656, 0], ["Ti", "2c", 0, 0, 0.5], ["Ti", "4h", 0, 0.3302, 0.5], ["Se", "4i", 0.2684, 0, 0.304], ["Se", "8j", 0.2338, 0.1661, 0.6978]]}}, "values": {"formation_energy_eV_per_atom": -1.064, "energy_above_hull_meV_per_atom": 53, "cohesive_energy_eV_per_atom": 4.16, "band_gap_eV": 0.0, "states_at_fermi_level_per_eV_per_atom": 0.21, "unenhanced_sommerfeld_coefficient_mJ_per_K2_per_mol_of_atoms": 0.49, "density_g_per_cm3": 5.26, "volume_Å3_per_atom": 24.32, "magnetic_order": "antiferromagnetic", "kind_of_order_is_decided_in_this_method": false, "net_moment_μB_per_formula_unit": 0.0, "dimensions_of_bonding": 3, "is_polar": false, "nearest_neighbours_Å": {"Ti–Se": 2.54, "In–Se": 3.1}, "neighbours": {"In": "6 Se at 3.10 to 3.20 Å and 2 In at 3.52 and 3.67 Å", "Ti1": "6 Se (2 at 2.57, 2 at 2.62 and 2 at 2.63 Å) [TiSe₆ octahedron]", "Ti2": "6 Se at 2.54 to 2.73 Å and 1 Ti at 3.34 Å [TiSe₆ octahedron, angles 83 to 98°]", "Se1": "3 Ti (1 at 2.57, 1 at 2.62 and 1 at 2.73 Å) and 2 In at 3.10 and 3.17 Å", "Se2": "3 Ti (1 at 2.54, 1 at 2.56 and 1 at 2.63 Å) and 2 In at 3.10 and 3.20 Å", "Se3": "3 Ti (1 at 2.54, 1 at 2.62 and 1 at 2.67 Å) and 2 In at 3.10 and 3.19 Å"}, "lowest_mixture_of_other_formulas": [{"formula": "Ti3Se4", "space_group": "P6_3/m", "share_of_atoms": 0.636, "formation_energy_eV_per_atom": -1.366, "structure_is_from": "the Materials Project"}, {"formula": "InSe", "space_group": "P6_3/mmc", "share_of_atoms": 0.364, "formation_energy_eV_per_atom": -0.682, "structure_is_from": "the Materials Project"}], "energy_above_that_mixture_meV_per_atom": 53}, "notes_on_the_results": {"notes": ["The crystal's relaxation began in space group C2/m with 11 atoms in the primitive cell, and didn't keep that symmetry.", "Through its 6 Se, In shares edges with 3 In and 6 Ti, and corners with 6 Ti. Through its 6 Se, each Ti shares edges with 4 In and 6 Ti, and corners with 4 In.", "The formation energy is relative to tetragonal In, ω-Ti (lower in r²SCAN than its usual form) and trigonal Se.", "The magnetic order is undecided, since the lowest states are too close to rank with confidence.", "Against the structure on which the magnetic orders were first compared, the lowest one's relaxation shifts atoms by up to 0.12 Å.", "It has no gap, as the valence and conduction bands overlap, by at least 0.29 eV."]}, "run_times": {"relaxation_and_ground_state": ["The learned potential PET-MAD, first guess at the structure, which DFT may not use (11 atoms): 12 s on 4 vCPUs (AMD EPYC).", "r²SCAN single point, 2 runs (11 atoms): 15 s (40 k-points, spin-polarised) and 22 s (180 k-points, light settings) on 4 vCPUs (AMD EPYC).", "r²SCAN single point, 15 runs (spin-polarised, light settings): from 10 s (11 atoms, 180 k-points) to 43 s (22 atoms, 90 k-points) on 16 vCPUs (AMD EPYC), summing to 5.8 min.", "r²SCAN relaxation, 8 runs (spin-polarised): from 39 s (11 atoms, 384 k-points, 3 steps) to 2.1 min (22 atoms, 256 k-points, 5 steps) on 16 vCPUs (AMD EPYC), summing to 13 min.", "r²SCAN single point with band energies, 3 runs (22 atoms, 256 k-points, spin-polarised): from 88 s (bands at 30 k-points) to 2.8 min (bands at 259 k-points) on 16 vCPUs (AMD EPYC), summing to 6.0 min.", "Together these used 6.6 vCPU-hours."]}}